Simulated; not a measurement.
{"material": "amorphous SiO₂/largely crystalline HfO₂ with an oxide layer of 50% Pa and 50% Ti, at 3.6×10¹⁴ cations/cm²", "family": "thinner and thicker dipole layers between amorphous silica and largely crystalline hafnia", "design": {"dopant": "Pa", "codopant": "Ti", "share": 50, "cations": 4}, "added_cations_1e14_per_cm2": {"Pa": 1.81, "Ti": 1.81}, "method": "Learned potentials made this structure. NEP89 quenched the two films, and PET-MAD relaxed them, and then, with every mass set to 25 u, melted the middle of the stack at 5000 K, held it at 3200 K for 4.5 ps, cooled it to 1400 K in 9 ps and then to 100 K, and relaxed it. r²SCAN at 500 eV (PAW, Γ point, dipole correction) then relaxed it for up to 12 steps, towards 0.12 eV/Å. Atoms tagged 0 stayed where the potentials put them, and those tagged 2 moved as one body. The undoped stacks' and crystalline oxides' values were calculated beforehand in the DFT code, with the same PAW files. A threshold shift is the vacuum step of a blank, which is the same stack with a layer of HfO₂, less this stack's. The blank's layer has as many cations as this one. What HSE06 adds to the blank is taken from a blank with eight. No cell was tested for whether bonds still join the silica to the hafnia.", "check_against_measurements": "At this dose the method failed its check. With La, Al and Y, mean shifts from the blank were 0.165 V off, where predicting no shift gives 0.166, though the three came out in the measured order. From the stack with no layer, which wasn't the check's zero, they were 0.05 V off. The measured values were interpolated or scaled from other doses, and the other elements and quantities are unchecked at this one. No measured shift was compared for Pa. Measured with Ti alone, in other stacks: about +0.25 V for 1 nm of its oxide (Maeng et al., Applied Physics Letters 96, 082905, 2010).", "limits": "There is no silicon channel, gate metal or fixed charge, and the layer was put at the interface by hand. The potentials have no explicit long-range electrostatics. PET-MAD's energies favour large dipoles more than r²SCAN's do, so it probably exaggerates differences between layers. The slab's free faces can set its gap. The melt's height is fixed by an assumed volume for each oxide, which the added thickness mostly repeats.", "note": "This is one small glass. Its step scatters from glass to glass by 0.6 to 1.2 V, depending on the layer, so only the mean of many is a prediction. A state's shares are as the DFT code divides it among the atoms, and another division would give other shares.", "zero_of_the_shifts": "The blank only adds HfO₂ to HfO₂, which should shift nothing, yet its vacuum step lies 0.21 ± 0.05 V from that of the stack with no layer, for an unknown cause. So the zero of these shifts is unsure by about that much, and those from the blank were mostly more negative than the measured ones. This layer's mean shift is negative from the blank and positive from the stack with no layer, so the calculation doesn't show which way it moves a threshold.", "threshold_shift_of_all_cells_V": {"mean": -0.113, "standard_error": 0.058, "cells": 128, "mean_from_the_stack_with_no_layer": 0.1}, "r2SCAN": {"vacuum_step_hafnia_less_silica_eV": -1.317, "slab_gap_eV": 2.835, "highest_filled_state_shares": {"O": 0.94, "Si": 0.0, "Hf": 0.04, "Pa": 0.0, "Ti": 0.01}, "lowest_empty_state_shares": {"O": 0.11, "Si": 0.0, "Hf": 0.01, "Pa": 0.88, "Ti": 0.0}, "threshold_shift_V": -1.159, "largest_force_left_eV_per_angstrom": 0.076, "dopants": {"Pa": {"effective_coordination_number": 4.75, "oxygen_bond_angstrom": 2.154, "share_of_its_oxygens_on_Si": 0.33, "share_of_its_oxygens_on_Hf": 0.67}, "Ti": {"effective_coordination_number": 4.28, "oxygen_bond_angstrom": 1.87, "share_of_its_oxygens_on_Si": 0.3, "share_of_its_oxygens_on_Hf": 0.8}}, "Si_O_Si_bridges": 44, "oxygens_on_one_Si": 9, "O_O_bonds": 0}, "structure_from_the_learned_potentials": {"cell_angstrom": [10.5, 10.5, 28.0], "elements": "O O O O O O Si Si Si O O O Si O Si Si Si Si O O O O O Si O O O Si O O Si O O O Si O O O Si O O Si O O O O O Si Si O Si O O O O O Si O O Si O Si O Si Si Si O O Si O O O O Hf Hf O Hf Hf O O Hf O O O Hf O O O O O O O Hf O Hf O O O O O Hf Hf O O O Hf Hf Hf O Hf O Hf O O O Hf O Hf O O O O O Hf O O O O O Hf O O Hf O Hf O O O Hf O O Hf Hf O O Pa O O Ti Pa O O O O O Ti O", "tags": "1100110000001101000110000111010110110110110000010000101110000101010101111222211212222121212221212122212221121111211212122121111222121111111122121111111111111", "positions_angstrom": [[8.577, 4.139, 11.881], [2.901, 5.437, 10.666], [2.245, 6.961, 6.053], [9.739, 0.756, 5.266], [0.27, 1.047, 10.799], [7.177, 9.956, 10.018], [4.377, 3.445, 6.834], [8.325, 4.834, 6.615], [2.793, 5.748, 6.981], [3.972, 4.904, 6.202], [1.731, 2.239, 8.904], [9.006, 8.667, 5.594], [5.426, 1.222, 12.102], [4.902, 6.507, 12.786], [6.05, 4.673, 8.842], [7.832, 0.182, 11.297], [5.438, 9.182, 6.67], [8.047, 7.608, 6.391], [8.058, 1.578, 7.037], [1.996, 2.593, 11.686], [3.966, 7.833, 10.695], [2.16, 9.079, 7.803], [0.265, 2.458, 6.843], [9.608, 6.411, 8.625], [4.755, 3.789, 8.394], [7.068, 3.883, 9.807], [5.47, 4.85, 15.28], [0.152, 10.038, 11.305], [3.973, 8.956, 5.995], [2.257, 3.161, 15.522], [6.451, 1.424, 6.915], [8.196, 1.709, 10.905], [2.406, 7.055, 12.672], [10.213, 9.863, 7.473], [9.899, 4.764, 11.136], [0.01, 3.598, 10.202], [1.187, 9.284, 5.396], [5.45, 5.94, 9.638], [2.208, 5.512, 12.156], [9.506, 5.06, 7.727], [9.464, 6.014, 10.189], [4.214, 8.91, 15.078], [5.422, 9.258, 8.314], [1.712, 4.614, 7.453], [3.032, 2.526, 6.72], [6.487, 8.022, 6.264], [5.645, 2.652, 6.202], [3.902, 6.438, 9.817], [9.346, 2.083, 6.177], [3.34, 6.514, 8.294], [2.411, 8.58, 6.268], [6.914, 4.845, 7.461], [6.719, 0.228, 12.528], [8.411, 7.38, 8.0], [0.582, 9.218, 9.998], [9.092, 9.812, 11.764], [1.061, 2.378, 10.385], [0.404, 7.352, 8.397], [8.251, 6.157, 5.678], [1.647, 2.975, 7.475], [6.047, 0.08, 6.111], [3.909, 7.713, 12.343], [5.942, 1.275, 8.448], [7.478, 3.144, 11.168], [10.173, 9.781, 5.852], [5.775, 10.458, 9.372], [8.738, 3.546, 5.693], [4.927, 0.531, 10.677], [0.667, 8.96, 8.417], [6.111, 2.716, 11.938], [4.272, 1.477, 13.176], [2.996, 4.533, 13.23], [5.746, 4.186, 19.056], [2.092, 4.433, 21.201], [9.089, 4.426, 21.208], [0.34, 0.291, 20.91], [0.346, 7.016, 22.303], [7.333, 7.976, 18.573], [7.377, 9.258, 16.976], [7.343, 5.542, 20.923], [9.104, 0.24, 17.314], [7.343, 0.292, 20.917], [5.595, 5.872, 22.734], [0.325, 3.013, 20.719], [3.842, 1.763, 22.303], [2.309, 6.891, 18.365], [2.09, 0.623, 22.72], [2.838, 6.051, 15.512], [5.589, 3.061, 22.687], [2.072, 9.31, 19.094], [2.1, 8.316, 22.666], [3.859, 8.265, 20.714], [0.337, 1.764, 22.302], [0.248, 6.625, 17.005], [3.85, 7.018, 22.302], [9.091, 4.183, 19.122], [9.096, 8.313, 22.68], [9.097, 6.916, 18.926], [2.096, 5.876, 22.726], [2.084, 3.063, 22.669], [5.596, 9.678, 21.198], [0.426, 8.065, 18.524], [9.092, 0.618, 22.727], [3.845, 0.292, 20.908], [5.6, 8.314, 22.677], [7.341, 2.72, 18.621], [5.528, 0.261, 17.313], [5.595, 4.427, 21.21], [5.151, 7.528, 15.192], [3.852, 2.883, 18.597], [1.992, 4.202, 19.082], [5.822, 5.281, 17.245], [5.587, 0.618, 22.725], [0.186, 9.276, 16.865], [7.493, 6.626, 16.938], [7.34, 1.764, 22.31], [7.492, 4.09, 17.133], [9.091, 9.677, 21.2], [4.127, 9.193, 16.86], [9.098, 5.871, 22.732], [3.85, 3.014, 20.721], [2.513, 8.806, 15.091], [3.847, 5.54, 20.918], [2.643, 2.476, 13.545], [9.027, 10.295, 15.096], [3.892, 4.469, 17.388], [7.314, 1.269, 17.065], [9.083, 3.061, 22.685], [7.338, 3.011, 20.724], [2.094, 9.682, 21.194], [9.108, 9.438, 18.961], [0.342, 5.539, 20.917], [3.787, 8.224, 18.604], [0.2, 1.452, 16.871], [0.311, 2.79, 18.603], [9.101, 1.641, 18.846], [2.108, 1.825, 18.366], [3.97, 1.493, 16.81], [1.962, 5.3, 17.121], [5.531, 1.682, 18.821], [0.34, 8.264, 20.717], [7.348, 7.018, 22.309], [9.126, 5.453, 17.521], [7.349, 8.262, 20.719], [8.945, 7.828, 14.406], [0.551, 9.309, 14.727], [1.757, 0.857, 14.637], [0.597, 5.211, 12.142], [2.066, 1.608, 16.362], [7.348, 8.834, 14.812], [0.213, 4.141, 17.098], [5.55, 10.056, 15.156], [5.464, 6.944, 18.456], [0.934, 9.617, 12.642], [4.203, 8.99, 13.293], [4.291, 5.811, 14.446], [5.624, 9.479, 19.014]]}, "structure_after_r2SCAN": {"cell_angstrom": [10.5, 10.5, 28.0], "elements": "O O O O O O Si Si Si O O O Si O Si Si Si Si O O O O O Si O O O Si O O Si O O O Si O O O Si O O Si O O O O O Si Si O Si O O O O O Si O O Si O Si O Si Si Si O O Si O O O O Hf Hf O Hf Hf O O Hf O O O Hf O O O O O O O Hf O Hf O O O O O Hf Hf O O O Hf Hf Hf O Hf O Hf O O O Hf O Hf O O O O O Hf O O O O O Hf O O Hf O Hf O O O Hf O O Hf Hf O O Pa O O Ti Pa O O O O O Ti O", "tags": "1100110000001101000110000111010110110110110000010000101110000101010101111222211212222121212221212122212221121111211212122121111222121111111122121111111111111", "positions_angstrom": [[8.632, 4.146, 11.879], [2.932, 5.486, 10.605], [2.245, 6.961, 6.053], [9.739, 0.756, 5.266], [0.297, 1.098, 10.819], [7.238, 9.963, 9.957], [4.377, 3.445, 6.834], [8.325, 4.834, 6.615], [2.793, 5.748, 6.981], [3.972, 4.904, 6.202], [1.731, 2.239, 8.904], [9.006, 8.667, 5.594], [5.518, 1.218, 12.073], [5.02, 6.6, 12.625], [6.05, 4.673, 8.842], [7.909, 0.209, 11.217], [5.438, 9.182, 6.67], [8.047, 7.608, 6.391], [8.058, 1.578, 7.037], [2.067, 2.658, 11.617], [4.008, 7.909, 10.591], [2.16, 9.079, 7.803], [0.265, 2.458, 6.843], [9.608, 6.411, 8.625], [4.755, 3.789, 8.394], [7.09, 3.914, 9.803], [5.635, 4.947, 15.036], [0.215, 10.078, 11.284], [3.973, 8.956, 5.995], [2.424, 3.278, 15.342], [6.451, 1.424, 6.915], [8.254, 1.737, 10.816], [2.501, 7.121, 12.58], [10.213, 9.863, 7.473], [9.938, 4.799, 11.133], [0.046, 3.645, 10.187], [1.187, 9.284, 5.396], [5.48, 5.966, 9.61], [2.261, 5.573, 12.088], [9.506, 5.06, 7.727], [9.472, 6.041, 10.194], [4.424, 9.007, 14.941], [5.422, 9.258, 8.314], [1.712, 4.614, 7.453], [3.032, 2.526, 6.72], [6.487, 8.022, 6.264], [5.645, 2.652, 6.202], [3.942, 6.48, 9.778], [9.346, 2.083, 6.177], [3.34, 6.514, 8.294], [2.411, 8.58, 6.268], [6.914, 4.845, 7.461], [6.826, 0.251, 12.46], [8.411, 7.38, 8.0], [0.625, 9.255, 9.982], [9.156, 9.837, 11.712], [1.081, 2.417, 10.372], [0.404, 7.352, 8.397], [8.251, 6.157, 5.678], [1.647, 2.975, 7.475], [6.047, 0.08, 6.111], [3.989, 7.796, 12.229], [5.942, 1.275, 8.448], [7.539, 3.162, 11.141], [10.173, 9.781, 5.852], [5.806, 10.45, 9.359], [8.738, 3.546, 5.693], [4.979, 0.513, 10.674], [0.667, 8.96, 8.417], [6.184, 2.72, 11.922], [4.366, 1.47, 13.149], [3.115, 4.589, 13.094], [5.95, 4.634, 18.736], [2.309, 4.878, 20.916], [9.306, 4.872, 20.922], [0.557, 0.736, 20.624], [0.562, 7.461, 22.017], [7.524, 8.411, 18.342], [7.575, 9.72, 16.806], [7.56, 5.987, 20.637], [9.295, 0.686, 17.069], [7.56, 0.738, 20.631], [5.812, 6.317, 22.448], [0.542, 3.458, 20.433], [4.058, 2.208, 22.017], [2.512, 7.332, 18.111], [2.307, 1.068, 22.434], [2.898, 6.217, 15.188], [5.806, 3.506, 22.401], [2.317, 9.75, 18.826], [2.317, 8.761, 22.38], [4.076, 8.71, 20.428], [0.553, 2.209, 22.016], [0.458, 7.207, 16.657], [4.067, 7.463, 22.016], [9.306, 4.651, 18.81], [9.313, 8.758, 22.394], [9.274, 7.347, 18.604], [2.313, 6.321, 22.44], [2.301, 3.508, 22.383], [5.812, 10.123, 20.912], [0.654, 8.552, 18.278], [9.309, 1.063, 22.442], [4.062, 0.738, 20.622], [5.817, 8.759, 22.392], [7.538, 3.198, 18.317], [5.772, 0.661, 17.049], [5.812, 4.872, 20.924], [5.219, 7.549, 15.173], [4.046, 3.261, 18.306], [2.18, 4.617, 18.789], [5.976, 5.735, 16.896], [5.804, 1.063, 22.439], [0.564, 9.874, 16.737], [7.708, 7.178, 16.503], [7.556, 2.209, 22.024], [7.698, 4.632, 16.846], [9.308, 10.122, 20.914], [4.346, 9.564, 16.625], [9.315, 6.316, 22.446], [4.066, 3.459, 20.435], [2.721, 8.912, 14.994], [4.064, 5.985, 20.632], [2.756, 2.515, 13.444], [9.256, 10.396, 14.964], [4.072, 4.892, 17.14], [7.523, 1.738, 16.753], [9.3, 3.506, 22.399], [7.554, 3.456, 20.438], [2.31, 10.127, 20.908], [9.342, 9.874, 18.701], [0.559, 5.984, 20.631], [4.008, 8.628, 18.367], [0.318, 1.976, 16.631], [0.481, 3.259, 18.323], [9.27, 2.091, 18.595], [2.261, 2.212, 18.172], [4.152, 1.798, 16.639], [2.148, 5.74, 16.908], [5.768, 2.112, 18.535], [0.556, 8.709, 20.431], [7.565, 7.463, 22.023], [9.33, 5.932, 17.185], [7.566, 8.707, 20.433], [9.301, 7.978, 14.281], [0.752, 9.322, 14.661], [1.861, 0.951, 14.54], [0.652, 5.268, 12.124], [2.186, 1.776, 16.232], [7.635, 8.891, 14.765], [0.405, 4.653, 16.806], [5.847, 10.068, 14.915], [5.712, 7.372, 18.185], [1.053, 9.664, 12.581], [4.348, 9.046, 13.179], [4.39, 5.839, 14.213], [5.826, 9.912, 18.755]]}, "run_times": ["melt and quench of 2 cells with the learned potential PET-MAD, 64 runs (157 atoms): 2,881 to 5,072 s each on 4 vCPUs (AMD EPYC, Intel Xeon).", "r²SCAN relaxation, 128 runs (157 atoms): 194 to 1,286 s each on 16 vCPUs (AMD EPYC, Intel Xeon).", "HSE06 single point, 4 runs (157 atoms): 409 to 692 s each on 16 vCPUs (AMD EPYC)."]}